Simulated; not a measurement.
{"material": "amorphous Si₁₉Ge₁₆Se₆₅", "family": "infrared chalcogenide glasses", "design": {"base": "Se", "second": "Si", "second_percent": 19, "third": "Ge", "third_percent": 16, "fourth": null, "fourth_percent": 0}, "nominal_atomic_percent": {"Ge": 16.0, "Se": 65.0, "Si": 19.0}, "method": "One cell of this glass, which learned potentials quenched from the melt and DFT then relaxed. One cell's values scatter about the glass's. The melts were cooled under a load, which was chosen to bring six trial glasses near their measured densities. So fast a quench leaves more disorder than a real glass has, and the composition may really crystallise or unmix. VASP then calculated the cells in r²SCAN+rVV10 at one k-point, without spin. A cell counts as relaxed if no force is over 0.15 eV/Å. A learned potential proposes how the ions follow a strain or a field, and directions in which it slides are pinned. That can leave one cell's modulus a fifth too high. The moduli are Voigt's averages, an upper bound. Neighbours are counted within 0.4 Å of the sum of their covalent radii but not across four-membered rings, and their means are over the atoms. The mean bond length averages each kind of bond's median. The formation energy is from the elements' crystals and molecules, whose runs had their own cutoff and k-meshes, with no correction. The electrons' responses are plain r²SCAN's. The spectrum is of independent electrons on a finer mesh, with the empty bands raised by HSE06's shift. Tauc's line is fitted where α is 100,000 to 400,000 per cm. The index is at 1550 nm, from that spectrum alone. The index leaves out the defects' absorption, below the Tauc gap or under 0.25 eV in r²SCAN. A nearly gapless cell's index can be a fifth from the others'.", "check_against_measurements": {"summary": "Against measurements on chalcogenide films and glasses, this method's mean error, and its root-mean-square error in a change, were: density 3% low and 4% (32 cases, and 1 with no value); Young's modulus 14% low and 20% (32 cases); index 7% high and 11% (18 cases); dielectric constant κ 4% high and 24% (8 cases, and 2 with no value); Tauc gap 22% low and 29% (27 cases). Over amorphous materials of all sorts, they were 1% high and 2% for 50 bond lengths, and 1% high and 13% for 53 coordination numbers. Between like materials the Tauc gap did no better than predicting no change. There were too few cases to judge dielectric constant κ. No formation energy or thermal conductivity was compared.", "properties": {"density": {"bar": "met", "least_change_taken_as_resolved": "10%"}, "Young's modulus": {"bar": "missed, with an error in a change of 20%, against a bar of 13% and 44% for predicting no change", "least_change_taken_as_resolved": "22%"}, "refractive index": {"bar": "missed, with an error in a change of 11%, against a bar of 3.5% and 22% for predicting no change", "least_change_taken_as_resolved": "13%"}, "mean bond length": {"bar": "missed, with an error in a change of 2.7% among films, against a bar of 2% and 22% for predicting no change", "least_change_taken_as_resolved": "4%"}, "mean coordination number": {"bar": "missed, with an error in a change of 13% (15% among films), against a bar of 10% and 69% for predicting no change", "least_change_taken_as_resolved": "17%"}}, "failed": {"Tauc gap, between like materials": "an error in a change of 29%, against a bar of 9% and 24% for predicting no change"}}, "atoms_in_the_cell": {"Ge": 16, "Se": 65, "Si": 19}, "density_g_per_cm3": 3.567, "youngs_modulus_gpa": 9.638, "mean_coordination": 2.7, "mean_bond_length_angstrom": 2.332, "formation_energy_ev_per_atom": -0.318, "static_dielectric_constant": 6.537, "refractive_index": 2.216, "tauc_gap_ev": 1.905, "bulk_modulus_gpa": 7.859, "shear_modulus_gpa": 3.719, "electronic_dielectric_constant": 4.856, "hse06_gap_between_levels_at_gamma_ev": 1.665, "failures": [], "structure_from_the_learned_potential": {"cubic_cell_side_angstrom": 14.725, "positions_angstrom": {"Ge": [[12.914, 3.074, 1.541], [12.413, 13.582, 12.492], [1.684, 11.292, 1.431], [2.868, 9.452, 9.215], [13.806, 1.53, 10.568], [11.349, 1.926, 10.773], [11.203, 0.568, 0.975], [5.563, 0.92, 2.17], [0.988, 0.473, 7.452], [9.665, 3.986, 9.27], [8.746, 14.626, 0.688], [3.942, 9.028, 4.044], [6.16, 13.776, 9.835], [0.803, 3.26, 10.484], [7.085, 3.237, 0.185], [1.603, 3.738, 8.142]], "Se": [[8.908, 4.731, 0.124], [5.853, 10.331, 5.197], [1.016, 13.554, 1.64], [7.483, 14.326, 2.663], [5.624, 4.404, 13.471], [5.159, 10.041, 8.803], [14.519, 14.427, 11.944], [0.673, 9.732, 2.878], [10.2, 12.491, 3.254], [3.584, 7.41, 5.946], [2.433, 6.811, 1.064], [9.287, 4.091, 5.457], [6.192, 3.176, 2.364], [11.586, 13.921, 6.304], [0.579, 5.784, 7.568], [7.215, 14.59, 6.413], [9.303, 8.825, 3.955], [12.779, 3.596, 5.783], [8.754, 12.587, 14.093], [5.708, 4.45, 5.535], [1.681, 11.016, 10.552], [10.924, 9.793, 0.76], [11.88, 2.316, 14.272], [0.662, 13.31, 6.003], [10.483, 0.098, 12.034], [1.487, 2.386, 6.166], [12.399, 1.17, 2.929], [2.771, 7.302, 10.212], [9.16, 11.059, 6.709], [3.952, 3.681, 8.545], [13.723, 8.356, 9.799], [7.294, 10.684, 1.767], [8.497, 13.27, 9.739], [11.77, 4.94, 2.39], [13.728, 7.202, 0.637], [7.374, 4.181, 8.767], [0.483, 5.828, 3.909], [5.905, 1.337, 10.272], [2.631, 2.462, 11.781], [4.759, 9.12, 12.456], [3.987, 11.637, 1.781], [7.29, 7.854, 14.641], [13.234, 11.899, 8.937], [3.95, 0.22, 3.765], [11.94, 6.97, 5.318], [11.838, 11.274, 12.244], [10.218, 3.857, 11.573], [10.4, 1.851, 8.585], [5.748, 12.931, 7.487], [12.736, 10.719, 5.435], [14.64, 5.292, 11.301], [4.306, 0.323, 0.252], [7.644, 1.219, 13.791], [5.001, 12.659, 11.538], [7.672, 6.587, 11.42], [10.931, 5.815, 8.469], [1.242, 10.133, 14.132], [1.448, 9.68, 7.311], [2.714, 14.634, 9.013], [5.94, 7.39, 3.152], [12.434, 13.274, 0.25], [7.915, 10.208, 11.35], [7.426, 7.308, 6.668], [0.436, 3.576, 0.891], [13.558, 0.919, 8.312]], "Si": [[3.694, 1.841, 9.842], [9.459, 10.463, 2.403], [11.139, 5.093, 6.344], [0.104, 10.249, 9.083], [7.085, 9.364, 3.625], [10.843, 11.99, 5.383], [3.278, 13.816, 1.881], [5.679, 10.554, 10.99], [7.396, 5.845, 13.563], [10.839, 11.685, 14.262], [8.131, 12.867, 7.552], [0.487, 5.746, 1.62], [0.849, 8.492, 0.939], [6.964, 8.471, 12.489], [13.036, 5.284, 4.268], [7.599, 5.025, 6.663], [0.628, 6.734, 9.65], [5.616, 6.719, 5.398], [13.364, 12.512, 6.735]]}}, "structure_relaxed_by_dft": {"cubic_cell_side_angstrom": 14.704, "positions_angstrom": {"Ge": [[12.901, 3.027, 1.514], [12.46, 13.488, 12.469], [1.625, 11.301, 1.438], [2.897, 9.33, 9.214], [13.736, 1.513, 10.577], [11.284, 1.858, 10.738], [11.215, 0.466, 0.953], [5.75, 0.826, 2.251], [0.981, 0.448, 7.495], [9.594, 3.893, 9.226], [8.796, 14.533, 0.681], [3.844, 9.01, 4.153], [6.04, 13.806, 9.611], [0.726, 3.268, 10.481], [7.15, 3.208, 0.201], [1.574, 3.745, 8.154]], "Se": [[8.943, 4.755, 0.151], [5.751, 10.333, 5.24], [1.126, 13.616, 1.586], [7.789, 14.415, 2.8], [5.682, 4.389, 13.476], [5.183, 9.734, 8.775], [14.535, 14.388, 11.92], [0.482, 9.778, 2.84], [10.446, 12.424, 3.165], [3.548, 7.326, 6.023], [2.388, 6.85, 1.06], [9.249, 4.056, 5.429], [6.246, 3.135, 2.374], [11.575, 13.96, 6.362], [0.533, 5.79, 7.585], [8.513, 0.396, 5.941], [9.231, 8.845, 3.989], [12.731, 3.574, 5.787], [8.803, 12.491, 14.075], [5.658, 4.418, 5.482], [1.76, 10.972, 10.525], [10.86, 9.68, 0.756], [11.865, 2.247, 14.231], [0.703, 13.257, 6.051], [10.506, 14.647, 11.929], [1.458, 2.361, 6.19], [12.362, 1.141, 2.914], [2.645, 7.234, 10.34], [8.836, 11.356, 6.56], [3.913, 3.656, 8.572], [13.644, 8.383, 9.766], [7.281, 10.752, 1.821], [8.343, 13.405, 9.491], [11.761, 4.902, 2.369], [13.656, 7.167, 0.646], [7.297, 4.039, 8.712], [0.482, 5.775, 3.897], [5.738, 1.285, 10.577], [2.546, 2.571, 11.839], [4.784, 9.138, 12.47], [3.93, 11.498, 1.891], [7.35, 7.89, 14.599], [13.304, 11.941, 8.988], [4.087, 0.123, 3.803], [11.904, 6.947, 5.283], [11.897, 11.164, 12.235], [10.122, 3.778, 11.542], [10.362, 1.769, 8.541], [5.559, 13.368, 7.357], [12.554, 10.691, 5.6], [14.427, 5.266, 11.261], [4.588, 0.124, 0.29], [7.711, 1.196, 13.774], [4.948, 12.605, 11.359], [7.688, 6.579, 11.401], [10.843, 5.764, 8.452], [1.217, 10.129, 14.104], [1.441, 9.598, 7.322], [2.607, 14.636, 9.164], [5.817, 7.45, 3.166], [12.482, 13.16, 0.243], [7.907, 10.221, 11.249], [7.413, 7.24, 6.66], [0.437, 3.561, 0.862], [13.512, 0.948, 8.291]], "Si": [[3.641, 1.862, 9.945], [9.463, 10.479, 2.425], [11.072, 5.076, 6.318], [0.135, 10.252, 9.094], [7.014, 9.412, 3.665], [10.687, 12.07, 5.46], [3.403, 13.735, 1.91], [5.651, 10.513, 10.88], [7.434, 5.864, 13.554], [10.877, 11.57, 14.244], [7.895, 13.436, 7.183], [0.469, 5.729, 1.606], [0.768, 8.505, 0.934], [6.984, 8.501, 12.435], [13.01, 5.246, 4.266], [7.546, 4.95, 6.642], [0.534, 6.728, 9.679], [5.58, 6.689, 5.41], [13.326, 12.516, 6.755]]}}, "run_times": ["melt and quench on a learned NEP in LAMMPS, and an anneal on PET-MAD-S 1.6, 6 runs (100 atoms): 1,213 to 1,280 s each on 4 vCPUs (AMD EPYC).", "r²SCAN+rVV10 relaxation in VASP, 6 runs (100 atoms): 277 to 1,746 s each on 16 vCPUs (AMD EPYC, Intel Xeon).", "r²SCAN response to a field in VASP, 4 runs (100 atoms): 1,897 to 3,543 s each on 16 vCPUs (AMD EPYC).", "r²SCAN+rVV10 force constants in VASP, 4 runs (100 atoms): 544 to 1,170 s each on 16 vCPUs (AMD EPYC).", "r²SCAN+rVV10 elastic constants in VASP, 5 runs (100 atoms): 729 to 1,521 s each on 16 vCPUs (AMD EPYC, Intel Xeon).", "HSE06 levels in VASP, 4 runs (100 atoms): 163 to 357 s each on 16 vCPUs (AMD EPYC).", "r²SCAN optical spectrum in VASP, 4 runs (100 atoms): 421 to 674 s each on 16 vCPUs (AMD EPYC).", "r²SCAN+rVV10 elastic constants in VASP, with no result: 874 s on 16 vCPUs (Intel Xeon)."]}